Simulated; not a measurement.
{"formula": "Na2BSO4F3", "space_group": "P-1", "property": "orbital make-up of the electronic states", "method": {"name": "r²SCAN, with Löwdin's projections of the states", "program": "our DFT code", "known_error": "In our tests on 61 crystals, our DFT code and VASP agreed within 0.05 eV on a centre and 1 point on a share nine times in ten, but another choice of orbitals often changes a share by 10 to 60% of itself, and typically moves a centre by 0.1 eV, or by 0.3 for an early metal's d and 0.7 for a metal's p."}, "notes": ["Our DFT code projects the states on free atoms' orbitals, made orthogonal by Löwdin's method, and our own script averages over energy, so counts and shares are approximate.", "A shell's centre is the mean energy of the middle 80% of its filled states, over all its element's atoms, and its marks are the means around their 10% and 90% points. Its count includes its share of the bonds, so a formally empty shell has one too.", "What a shell has below the lowest energy that is counted, as in the 2s bands of N, O and F, is left out, so its count can be short.", "Energies are from the valence-band top, and states are counted down to −12 eV. A shell may have gaps between its marks, so its centre is a mean and needn't be a level. Weight in a distant band can pull a mark far out, and the centre too.", "The shares of the highest filled and the lowest empty state are means over any states that are degenerate with them. Those within 0.3 eV can differ, since a flatter band nearby can outweigh that state.", "The remaining notes are on the crystal's structure and ground state.", "The gap in r²SCAN is typically 20 to 30% too narrow, by our tests."], "caution": "Some of these results are doubtful; see the notes after them.", "values": {"filled_shells": {"B 2p": {"electrons_per_atom": 0.9, "centre_eV": -6.34, "lower_mark_eV": -9.2, "upper_mark_eV": -4.4}, "S 3p": {"electrons_per_atom": 1.3, "centre_eV": -5.89, "lower_mark_eV": -8.7, "upper_mark_eV": -3.4}, "O 2p": {"electrons_per_atom": 4.9, "centre_eV": -2.65, "lower_mark_eV": -6.9, "upper_mark_eV": -0.2}, "F 2p": {"electrons_per_atom": 5.6, "centre_eV": -3.91, "lower_mark_eV": -6.7, "upper_mark_eV": -2.2}}, "shares_within_0.3_eV_of_the_valence_band_top_percent": {"O 2p": 99, "F 2p": 1, "the rest": 1}, "shares_within_0.3_eV_of_the_conduction_band_bottom_percent": {"O 2p": 4, "the rest": 96}, "shares_of_the_highest_filled_state_percent": {"O 2p": 99, "F 2p": 1, "the rest": 1}, "shares_of_the_lowest_empty_state_percent": {"O 2p": 3, "the rest": 97}}, "structure": {"cell": {"a": 6.567, "b": 6.574, "c": 6.594, "alpha": 83.92, "beta": 66.82, "gamma": 83.27}, "sites": [["Na", "2i", 0.2386, 0.4155, 0.2644], ["Na", "2i", 0.2263, 0.8488, 0.8895], ["B", "2i", 0.3395, 0.8848, 0.3562], ["S", "2i", 0.269, 0.354, 0.775], ["O", "2i", 0.1487, 0.2022, 0.9467], ["O", "2i", 0.1437, 0.4504, 0.6462], ["O", "2i", 0.3501, 0.5031, 0.8702], ["O", "2i", 0.4745, 0.2391, 0.6042], ["F", "2i", 0.1778, 0.9196, 0.5633], ["F", "2i", 0.2593, 0.7812, 0.2316], ["F", "2i", 0.4103, 0.0737, 0.2405]], "relaxed_in": "r²SCAN", "starting_structure": "a calculated one from the Materials Project"}, "ground_state": {"method": "r²SCAN", "program": "our DFT code", "energy_above_hull_meV_per_atom": 0, "magnetic_order": "none"}, "notes_on_the_results": {"notes": ["The rest of the states lies in shells that aren't named, such as most elements' outer s, or in no orbital, as between the atoms. At the conduction-band bottom it is so large that the named shells are a poor description. Most metals' empty p shells aren't projected on, so their neighbours' counts and shares take in part of that weight."]}, "run_times": {"this_property": ["Our DFT code, r²SCAN single point with density of states (22 atoms, 4×4×4 k-mesh, 9×9×9 k-mesh for the density of states): 46 s on 16 vCPUs (AMD EPYC)."]}}